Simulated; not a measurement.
{"formula": "Na3CaIn3Cl8", "space_group": "R-3m", "property": "Bader charges", "method": {"name": "r²SCAN+rVV10, with Bader's analysis of the density", "program": "our DFT code", "known_error": "In our tests on over 100 crystals, our DFT code's and VASP's mean charges of an element differed by 0.01 e in the median, and by about 0.3 e at most, in perchlorates, where our DFT code's match a calculation with all the electrons."}, "notes": ["A Bader charge is not an oxidation state: in a salt it's usually smaller, and in an alloy it also counts how the atoms share the space.", "Our own script averages the atoms' charges, and gives any maximum of the density on a bond between two like atoms of a non-metal or metalloid to those atoms.", "The remaining notes are on the crystal's structure and ground state.", "The gap of a halide in r²SCAN+rVV10 is typically 25 to 35% too narrow, by our tests."], "values": {"mean_charges_e": {"Na": 0.88, "Ca": 1.58, "In": 0.78, "Cl": -0.82}, "mean_basin_volumes_Å3": {"Na": 9.1, "Ca": 12.9, "In": 30.3, "Cl": 33.8}}, "structure": {"cell": {"a": 8.026, "c": 22.272}, "sites": [["Na", "9d", 0.5, 0, 0.5], ["Ca", "3b", 0, 0, 0.5], ["In", "9e", 0.5, 0, 0], ["Cl", "6c", 0, 0, 0.2359], ["Cl", "18h", 0.1623, 0.8377, 0.5688]], "relaxed_in": "r²SCAN+rVV10", "starting_structure": "a calculated one from the Alexandria database"}, "ground_state": {"method": "r²SCAN+rVV10", "program": "our DFT code", "energy_above_hull_meV_per_atom": 51, "magnetic_order": "none"}, "notes_on_the_results": {"notes": ["The basins leave out 3% of the cell, where the density is under 0.001 electrons per bohr³."]}, "run_times": {"this_property": ["Our DFT code, r²SCAN+rVV10 single point with Bader charges (15 atoms, 100 k-points): 18 s on 4 vCPUs (AMD EPYC)."]}}